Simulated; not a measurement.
{"series": "Wet etching by H₃PO₄, with 2 further water molecules: Si–OSiH₃, with OH or CH₃ on the centre", "what_changes": "the number of CH₃ groups on the centre", "about": "These values are gathered from the members' own records, and the series may have further members that aren't given here. A pair of members is compared in the methods that have both. The methods disagree on it if two put it in opposite orders, each by more than any stated margin, and it's otherwise too close to tell if one is within that margin. Signs are counted likewise. A percentage is null where the mean size is within the margin. Agreement between methods doesn't show that they're right.", "quantities": [{"quantity": "the free-energy barrier at 25 °C, in kJ/mol, as the largest rise from the separate reactants, their complex or an intermediate", "methods_and_checks": ["Each cluster is a free molecule, whose name gives the bond that breaks after a dash, or as atoms 1 and 2 of its SMILES, and one step's rate isn't a film's etch rate. The functionals' values are def2-TZVPD single points by PySCF 2.15.1, in SMD water unless another continuum is named, on B3LYP-D4's structures, which a learned potential proposed, and with B3LYP-D4's vibrations. Any CCSD(T) is Psi4 1.11's DLPNO, with MP2's correction to the basis limit and ωB97M-V's solvation. The separate reactants are the cluster alone, and the etchant with its waters, each at 1 mol/L but for water, which is pure. Every method's barrier is along the path whose top is the lowest found by ωB97M-V, though it may start from a minimum beside that path, and every method's highest free energy is on that same path, which needn't be the lowest by the other methods. These calculations missed their check against measurements. ωB97M-V's barriers are 13 kJ/mol (17%) off on average for molecules in water, and order 49 of 53 clearly different pairs rightly, but its differences are about as far off as the measured ones are large. Against films' etch rates it's 27 kJ/mol (30%) off for Si, Ge and their compounds, and 44 (54%) too low for metals' oxides. It orders only 24 of 35 clear pairs of films rightly, and wrongly makes nitride faster than silica in dilute HF, and Ge slower than Si in H₂O₂."], "members": [{"member": "Si(OH)₃–OSiH₃", "note": "Associative. Its record lists a doubt.", "ωB97M-V": 68.8, "PBE0-D3(BJ)": 65.8, "r²SCAN-D4": 64.0, "LC-ωPBE-D3(BJ)": 66.3, "ωB97M-V in C-PCM": 76.0}, {"member": "Si(CH₃)(OH)₂–OSiH₃", "note": "Associative.", "ωB97M-V": 83.8, "PBE0-D3(BJ)": 78.0, "r²SCAN-D4": 75.4, "LC-ωPBE-D3(BJ)": 79.8, "ωB97M-V in C-PCM": 82.7}], "agreement": {"margin": 4.0, "all methods": {"on_each_member's_sign": {"agree": 2, "disagree": 0}, "on_each_pair's_order": {"agree": 1, "disagree": 0}}, "PBE0-D3(BJ) against ωB97M-V": {"on_each_member's_sign": {"agree": 2, "disagree": 0}, "on_each_pair's_order": {"agree": 1, "disagree": 0}, "mean_difference": -4.4, "mean_absolute_difference_as_percent_of_the_mean_size": 5.8, "mean_absolute_difference_in_changes_between_members_as_percent_of_their_mean_size": 18.7}, "r²SCAN-D4 against ωB97M-V": {"on_each_member's_sign": {"agree": 2, "disagree": 0}, "on_each_pair's_order": {"agree": 1, "disagree": 0}, "mean_difference": -6.6, "mean_absolute_difference_as_percent_of_the_mean_size": 8.7, "mean_absolute_difference_in_changes_between_members_as_percent_of_their_mean_size": 24.0}, "LC-ωPBE-D3(BJ) against ωB97M-V": {"on_each_member's_sign": {"agree": 2, "disagree": 0}, "on_each_pair's_order": {"agree": 1, "disagree": 0}, "mean_difference": -3.25, "mean_absolute_difference_as_percent_of_the_mean_size": 4.3, "mean_absolute_difference_in_changes_between_members_as_percent_of_their_mean_size": 10.0}, "ωB97M-V in C-PCM against ωB97M-V": {"on_each_member's_sign": {"agree": 2, "disagree": 0}, "on_each_pair's_order": {"agree": 1, "disagree": 0}, "mean_difference": 3.05, "mean_absolute_difference_as_percent_of_the_mean_size": 5.4, "mean_absolute_difference_in_changes_between_members_as_percent_of_their_mean_size": 55.3}}}, {"quantity": "the path's highest free energy above the separate reactants at 25 °C, in kJ/mol", "methods_and_checks": ["Each cluster is a free molecule, whose name gives the bond that breaks after a dash, or as atoms 1 and 2 of its SMILES, and one step's rate isn't a film's etch rate. The functionals' values are def2-TZVPD single points by PySCF 2.15.1, in SMD water unless another continuum is named, on B3LYP-D4's structures, which a learned potential proposed, and with B3LYP-D4's vibrations. Any CCSD(T) is Psi4 1.11's DLPNO, with MP2's correction to the basis limit and ωB97M-V's solvation. The separate reactants are the cluster alone, and the etchant with its waters, each at 1 mol/L but for water, which is pure. Every method's barrier is along the path whose top is the lowest found by ωB97M-V, though it may start from a minimum beside that path, and every method's highest free energy is on that same path, which needn't be the lowest by the other methods. These calculations missed their check against measurements. ωB97M-V's barriers are 13 kJ/mol (17%) off on average for molecules in water, and order 49 of 53 clearly different pairs rightly, but its differences are about as far off as the measured ones are large. Against films' etch rates it's 27 kJ/mol (30%) off for Si, Ge and their compounds, and 44 (54%) too low for metals' oxides. It orders only 24 of 35 clear pairs of films rightly, and wrongly makes nitride faster than silica in dilute HF, and Ge slower than Si in H₂O₂."], "members": [{"member": "Si(OH)₃–OSiH₃", "ωB97M-V": 68.8, "PBE0-D3(BJ)": 65.8, "r²SCAN-D4": 64.0, "LC-ωPBE-D3(BJ)": 66.3, "ωB97M-V in C-PCM": 76.0}, {"member": "Si(CH₃)(OH)₂–OSiH₃", "ωB97M-V": 83.8, "PBE0-D3(BJ)": 78.0, "r²SCAN-D4": 75.4, "LC-ωPBE-D3(BJ)": 79.8, "ωB97M-V in C-PCM": 82.7}], "agreement": {"margin": 4.0, "all methods": {"on_each_member's_sign": {"agree": 2, "disagree": 0}, "on_each_pair's_order": {"agree": 1, "disagree": 0}}, "PBE0-D3(BJ) against ωB97M-V": {"on_each_member's_sign": {"agree": 2, "disagree": 0}, "on_each_pair's_order": {"agree": 1, "disagree": 0}, "mean_difference": -4.4, "mean_absolute_difference_as_percent_of_the_mean_size": 5.8, "mean_absolute_difference_in_changes_between_members_as_percent_of_their_mean_size": 18.7}, "r²SCAN-D4 against ωB97M-V": {"on_each_member's_sign": {"agree": 2, "disagree": 0}, "on_each_pair's_order": {"agree": 1, "disagree": 0}, "mean_difference": -6.6, "mean_absolute_difference_as_percent_of_the_mean_size": 8.7, "mean_absolute_difference_in_changes_between_members_as_percent_of_their_mean_size": 24.0}, "LC-ωPBE-D3(BJ) against ωB97M-V": {"on_each_member's_sign": {"agree": 2, "disagree": 0}, "on_each_pair's_order": {"agree": 1, "disagree": 0}, "mean_difference": -3.25, "mean_absolute_difference_as_percent_of_the_mean_size": 4.3, "mean_absolute_difference_in_changes_between_members_as_percent_of_their_mean_size": 10.0}, "ωB97M-V in C-PCM against ωB97M-V": {"on_each_member's_sign": {"agree": 2, "disagree": 0}, "on_each_pair's_order": {"agree": 1, "disagree": 0}, "mean_difference": 3.05, "mean_absolute_difference_as_percent_of_the_mean_size": 5.4, "mean_absolute_difference_in_changes_between_members_as_percent_of_their_mean_size": 55.3}}}, {"quantity": "the free energy of the whole reaction with the neutral reagent, between separate molecules with no explicit water at 25 °C, in kJ/mol", "methods_and_checks": ["Each cluster is a free molecule, whose name gives the bond that breaks after a dash, or as atoms 1 and 2 of its SMILES, and one step's rate isn't a film's etch rate. The functionals' values are def2-TZVPD single points by PySCF 2.15.1, in SMD water unless another continuum is named, on B3LYP-D4's structures, which a learned potential proposed, and with B3LYP-D4's vibrations. Any CCSD(T) is Psi4 1.11's DLPNO, with MP2's correction to the basis limit and ωB97M-V's solvation. The separate reactants are the cluster alone, and the etchant with its waters, each at 1 mol/L but for water, which is pure.", "Against eight measured equilibria, ωB97M-V's net reactions are 28 kJ/mol (109%) too favourable for the four in which HF replaces a borate's OH, and 6 (47%) off on average for the rest."], "members": [{"member": "Si(OH)₃–OSiH₃", "ωB97M-V": 12.1, "PBE0-D3(BJ)": 12.0, "r²SCAN-D4": 12.3, "LC-ωPBE-D3(BJ)": 12.2, "CCSD(T)": 12.9, "ωB97M-V in C-PCM": 11.0}, {"member": "Si(CH₃)(OH)₂–OSiH₃", "ωB97M-V": 5.0, "PBE0-D3(BJ)": 4.6, "r²SCAN-D4": 5.5, "LC-ωPBE-D3(BJ)": 4.6, "CCSD(T)": 5.8, "ωB97M-V in C-PCM": 3.8}], "agreement": {"margin": 4.0, "all methods": {"on_each_member's_sign": {"agree": 1, "disagree": 0, "too_close_to_tell": 1}, "on_each_pair's_order": {"agree": 1, "disagree": 0}}, "PBE0-D3(BJ) against ωB97M-V": {"on_each_member's_sign": {"agree": 2, "disagree": 0}, "on_each_pair's_order": {"agree": 1, "disagree": 0}, "mean_difference": -0.25, "mean_absolute_difference_as_percent_of_the_mean_size": 2.9, "mean_absolute_difference_in_changes_between_members_as_percent_of_their_mean_size": 4.2}, "r²SCAN-D4 against ωB97M-V": {"on_each_member's_sign": {"agree": 2, "disagree": 0}, "on_each_pair's_order": {"agree": 1, "disagree": 0}, "mean_difference": 0.35, "mean_absolute_difference_as_percent_of_the_mean_size": 4.1, "mean_absolute_difference_in_changes_between_members_as_percent_of_their_mean_size": 4.2}, "LC-ωPBE-D3(BJ) against ωB97M-V": {"on_each_member's_sign": {"agree": 2, "disagree": 0}, "on_each_pair's_order": {"agree": 1, "disagree": 0}, "mean_difference": -0.15, "mean_absolute_difference_as_percent_of_the_mean_size": 2.9, "mean_absolute_difference_in_changes_between_members_as_percent_of_their_mean_size": 7.0}, "CCSD(T) against ωB97M-V": {"on_each_member's_sign": {"agree": 2, "disagree": 0}, "on_each_pair's_order": {"agree": 1, "disagree": 0}, "mean_difference": 0.8, "mean_absolute_difference_as_percent_of_the_mean_size": 9.4, "mean_absolute_difference_in_changes_between_members_as_percent_of_their_mean_size": 0.0}, "ωB97M-V in C-PCM against ωB97M-V": {"on_each_member's_sign": {"agree": 1, "disagree": 0, "too_close_to_tell": 1}, "on_each_pair's_order": {"agree": 1, "disagree": 0}, "mean_difference": -1.15, "mean_absolute_difference_as_percent_of_the_mean_size": 13.5, "mean_absolute_difference_in_changes_between_members_as_percent_of_their_mean_size": 1.4}}}]}